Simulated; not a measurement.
{"material": "amorphous SiO₂/largely crystalline HfO₂ with an oxide layer of 75% V and 25% Nb", "family": "dipole layers between amorphous silica and largely crystalline hafnia", "design": {"dopant": "V", "codopant": "Nb", "share": 25}, "added_cations_1e14_per_cm2": {"Nb": 1.81, "V": 5.44}, "method": "Learned potentials made this structure. NEP89 quenched the two films, and PET-MAD relaxed them, and then, with every mass set to 25 u, melted the middle of the stack at 5000 K, held it at 3200 K for 4.5 ps, cooled it to 1400 K in 9 ps and then to 100 K, and relaxed it. r²SCAN at 500 eV (PAW, Γ point, dipole correction) then relaxed it for up to 12 steps, towards 0.12 eV/Å. Atoms tagged 0 stayed where the potentials put them, and those tagged 2 moved as one body. The undoped stacks' and crystalline oxides' values were calculated beforehand in the DFT code, with the same PAW files. A threshold shift is the vacuum step of a blank, which is the same stack with a layer of HfO₂, less this stack's.", "check_against_measurements": "This method missed its check: for six elements, differences between mean shifts were 0.32 V off, where 0.25 was allowed and predicting no change gives 0.44. That supports a large change's direction, and not its size. The other quantities are unchecked. No measured shift was compared for Nb. No measured shift was compared for V.", "limits": "There is no silicon channel, gate metal or fixed charge, and the layer was put at the interface by hand. The potentials have no explicit long-range electrostatics. PET-MAD's energies favour large dipoles more than r²SCAN's do, so it probably exaggerates differences between layers. The slab's free faces can set its gap. The melt's height is fixed by an assumed volume for each oxide, which the added thickness mostly repeats.", "note": "This is one small glass. Its step scatters from glass to glass by 0.6 to 1.2 V, depending on the layer, so only the mean of many is a prediction. A state's shares are as the DFT code divides it among the atoms, and another division would give other shares.", "zero_of_the_shifts": "The blank only adds HfO₂ to HfO₂, which should shift nothing, yet its vacuum step lies 0.26 ± 0.05 V from that of the stack with no layer, for an unknown cause. So the zero of these shifts is unsure by about that much, and those from the blank were mostly more negative than the measured ones.", "threshold_shift_of_all_cells_V": {"mean": -0.271, "standard_error": 0.072, "cells": 125, "mean_from_the_stack_with_no_layer": -0.012}, "r2SCAN": {"vacuum_step_hafnia_less_silica_eV": -1.672, "slab_gap_eV": 1.946, "highest_filled_state_shares": {"O": 0.95, "Si": 0.0, "Hf": 0.04, "Nb": 0.0, "V": 0.0}, "lowest_empty_state_shares": {"O": 0.27, "Si": 0.01, "Hf": 0.01, "Nb": 0.03, "V": 0.68}, "threshold_shift_V": 0.527, "largest_force_left_eV_per_angstrom": 0.117, "dopants": {"Nb": {"effective_coordination_number": 4.38, "oxygen_bond_angstrom": 1.898, "share_of_its_oxygens_on_Si": 0.1, "share_of_its_oxygens_on_Hf": 0.6}, "V": {"effective_coordination_number": 3.78, "oxygen_bond_angstrom": 1.719, "share_of_its_oxygens_on_Si": 0.25, "share_of_its_oxygens_on_Hf": 0.58}}, "Si_O_Si_bridges": 44, "oxygens_on_one_Si": 8, "O_O_bonds": 0}, "structure_from_the_learned_potentials": {"cell_angstrom": [10.5, 10.5, 30.0], "elements": "O O O O O O O O O Si O O Si Si O Si Si Si O O O O O O O Si O O O O O Si O O O O O O O O O O Si Si Si O Si O O O Si O O O Si Si O O Si Si Si O Si O Si Si O O Si O Si Si O Hf O O Hf Hf Hf O O Hf Hf O O O O Hf O O O O Hf Hf Hf Hf Hf O O O O Hf Hf O O O Hf O Hf O O O Hf Hf O O Hf O O Hf O Hf O O O Hf Hf O O O O O O Hf O O O O O O O O O O Nb O V O O Nb V O O O O V V O V O O O O O V O O O O O O O", "tags": "0110111011010100010100100010011100100001110011011111110100010000010011112111221212211112112211111122211222221222112122222212122111112212221211111111111111111111111111111111", "positions_angstrom": [[2.528, 2.356, 7.829], [2.753, 8.114, 11.036], [9.381, 0.327, 10.703], [9.384, 2.866, 5.556], [1.403, 2.129, 10.156], [0.169, 5.145, 17.866], [9.416, 7.6, 13.917], [5.701, 1.542, 8.214], [3.928, 1.985, 9.869], [1.597, 7.846, 9.97], [9.777, 0.232, 5.826], [0.638, 6.684, 10.572], [1.121, 2.605, 8.603], [9.342, 9.153, 14.268], [4.651, 5.591, 5.286], [5.046, 5.304, 8.441], [5.757, 1.38, 6.601], [9.745, 9.495, 9.849], [10.267, 6.33, 7.642], [5.948, 0.972, 13.29], [6.161, 8.542, 7.944], [0.676, 4.146, 8.446], [4.788, 8.766, 12.324], [8.3, 8.687, 6.274], [2.06, 7.514, 8.427], [2.782, 2.344, 6.21], [3.037, 0.307, 11.551], [6.246, 7.569, 5.501], [6.214, 5.723, 7.409], [9.041, 8.132, 10.443], [0.835, 9.275, 9.948], [9.526, 6.597, 10.772], [2.756, 3.814, 5.522], [6.211, 10.37, 6.127], [6.266, 2.182, 10.915], [10.495, 1.789, 7.762], [9.468, 9.701, 8.28], [2.093, 6.323, 6.117], [4.251, 1.66, 5.988], [4.56, 9.382, 9.773], [8.26, 2.02, 12.454], [6.398, 7.717, 10.623], [6.706, 8.83, 6.447], [8.045, 3.649, 6.143], [3.754, 9.378, 11.2], [0.203, 1.318, 12.979], [3.29, 5.213, 6.105], [6.819, 7.146, 13.192], [8.759, 9.999, 13.042], [4.66, 6.702, 9.157], [2.818, 1.875, 11.0], [5.521, 4.044, 9.316], [6.33, 3.564, 13.372], [8.932, 5.958, 12.143], [1.117, 7.121, 7.156], [6.655, 2.248, 12.5], [1.428, 1.684, 5.562], [7.371, 4.934, 5.314], [9.78, 4.975, 8.408], [9.295, 0.823, 12.246], [6.162, 5.963, 5.803], [6.855, 2.518, 6.166], [9.676, 9.382, 6.71], [8.59, 4.231, 7.582], [10.389, 1.69, 6.13], [5.475, 8.101, 9.326], [3.717, 4.89, 7.635], [0.492, 8.458, 6.464], [5.665, 7.38, 12.051], [9.05, 5.435, 9.753], [5.411, 2.432, 9.557], [8.29, 6.511, 13.513], [3.537, 9.004, 24.714], [7.006, 4.102, 19.1], [10.408, 2.826, 21.265], [9.832, 3.701, 16.162], [1.788, 2.603, 24.283], [1.788, 7.852, 24.281], [0.602, 3.01, 17.642], [7.039, 6.563, 24.65], [1.478, 3.863, 19.67], [3.537, 5.188, 23.183], [5.288, 7.851, 24.282], [9.166, 8.352, 19.241], [6.994, 2.761, 20.691], [2.431, 6.138, 18.94], [7.061, 5.377, 20.935], [0.041, 10.438, 23.183], [5.492, 0.09, 19.148], [0.749, 1.389, 18.87], [0.035, 3.754, 24.707], [5.286, 9.318, 22.894], [1.542, 1.944, 20.759], [3.532, 1.755, 16.544], [5.274, 1.574, 20.509], [7.151, 9.598, 19.54], [5.775, 4.483, 15.095], [7.058, 0.288, 21.138], [0.038, 6.564, 24.65], [3.539, 1.314, 24.656], [1.788, 4.068, 22.892], [5.226, 6.654, 20.599], [0.071, 9.927, 19.204], [8.79, 9.322, 22.89], [1.79, 1.341, 22.702], [8.791, 6.593, 22.696], [8.788, 2.601, 24.276], [0.039, 9.006, 24.708], [8.799, 1.858, 20.579], [7.035, 3.752, 24.703], [5.284, 1.339, 22.696], [7.039, 1.312, 24.647], [8.567, 6.702, 20.426], [3.69, 4.214, 19.263], [5.288, 6.59, 22.698], [7.153, 4.219, 16.904], [5.286, 2.602, 24.277], [8.787, 4.071, 22.888], [8.793, 1.342, 22.694], [0.037, 5.187, 23.181], [1.79, 6.59, 22.698], [7.038, 10.436, 23.181], [0.126, 0.198, 21.053], [3.538, 3.755, 24.709], [7.072, 8.577, 17.653], [7.037, 5.188, 23.181], [3.538, 10.437, 23.187], [0.001, 6.066, 20.671], [5.267, 2.933, 18.892], [6.972, 7.941, 20.661], [3.486, 2.676, 20.637], [3.466, 0.164, 20.84], [1.791, 9.316, 22.89], [8.789, 7.854, 24.278], [2.625, 3.322, 17.609], [3.538, 6.563, 24.653], [0.038, 1.313, 24.653], [5.285, 4.069, 22.887], [3.282, 0.48, 18.084], [7.038, 9.004, 24.707], [8.233, 5.786, 18.624], [3.98, 4.873, 14.244], [4.11, 8.502, 17.477], [3.455, 0.732, 14.69], [5.506, 8.117, 16.488], [4.808, 3.147, 16.035], [3.51, 9.699, 19.309], [8.893, 3.168, 18.919], [9.391, 1.273, 15.285], [8.789, 5.096, 16.691], [0.989, 5.48, 19.348], [1.382, 1.812, 16.009], [5.495, 0.68, 16.125], [10.24, 9.506, 17.209], [5.563, 6.358, 16.032], [5.062, 0.202, 14.61], [8.886, 8.533, 17.073], [8.293, 9.196, 15.541], [0.341, 0.997, 14.748], [3.164, 3.05, 12.075], [4.38, 8.318, 19.99], [3.77, 5.313, 21.04], [0.334, 9.718, 14.652], [1.906, 9.095, 19.317], [3.535, 4.821, 12.6], [9.416, 7.044, 16.583], [5.319, 5.485, 18.952], [2.141, 5.533, 12.542], [8.676, 0.379, 19.126], [8.066, 5.505, 14.806], [4.776, 6.018, 11.957], [5.237, 8.959, 14.817]]}, "structure_after_r2SCAN": {"cell_angstrom": [10.5, 10.5, 30.0], "elements": "O O O O O O O O O Si O O Si Si O Si Si Si O O O O O O O Si O O O O O Si O O O O O O O O O O Si Si Si O Si O O O Si O O O Si Si O O Si Si Si O Si O Si Si O O Si O Si Si O Hf O O Hf Hf Hf O O Hf Hf O O O O Hf O O O O Hf Hf Hf Hf Hf O O O O Hf Hf O O O Hf O Hf O O O Hf Hf O O Hf O O Hf O Hf O O O Hf Hf O O O O O O Hf O O O O O O O O O O Nb O V O O Nb V O O O O V V O V O O O O O V O O O O O O O", "tags": "0110111011010100010100100010011100100001110011011111110100010000010011112111221212211112112211111122211222221222112122222212122111112212221211111111111111111111111111111111", "positions_angstrom": [[2.528, 2.356, 7.829], [2.744, 8.13, 11.038], [9.377, 0.346, 10.669], [9.384, 2.866, 5.556], [1.402, 2.14, 10.156], [0.177, 5.152, 17.779], [9.4, 7.617, 13.871], [5.701, 1.542, 8.214], [3.931, 2.022, 9.88], [1.595, 7.849, 9.967], [9.777, 0.232, 5.826], [0.637, 6.688, 10.574], [1.121, 2.605, 8.603], [9.338, 9.169, 14.22], [4.651, 5.591, 5.286], [5.046, 5.304, 8.441], [5.757, 1.38, 6.601], [9.744, 9.498, 9.842], [10.267, 6.33, 7.642], [5.988, 0.988, 13.262], [6.161, 8.542, 7.944], [0.676, 4.146, 8.446], [4.787, 8.795, 12.302], [8.3, 8.687, 6.274], [2.06, 7.514, 8.427], [2.782, 2.344, 6.21], [3.043, 0.33, 11.543], [6.246, 7.569, 5.501], [6.214, 5.723, 7.409], [9.039, 8.14, 10.443], [0.831, 9.277, 9.952], [9.523, 6.603, 10.759], [2.756, 3.814, 5.522], [6.211, 10.37, 6.127], [6.288, 2.166, 10.885], [10.495, 1.789, 7.762], [9.468, 9.701, 8.28], [2.093, 6.323, 6.117], [4.251, 1.66, 5.988], [4.546, 9.384, 9.757], [8.285, 2.052, 12.432], [6.388, 7.72, 10.615], [6.706, 8.83, 6.447], [8.045, 3.649, 6.143], [3.745, 9.397, 11.184], [0.22, 1.324, 12.927], [3.29, 5.213, 6.105], [6.799, 7.146, 13.177], [8.759, 10.025, 13.002], [4.652, 6.702, 9.155], [2.814, 1.9, 11.001], [5.53, 4.051, 9.318], [6.325, 3.588, 13.309], [8.92, 5.959, 12.122], [1.117, 7.121, 7.156], [6.677, 2.264, 12.461], [1.428, 1.684, 5.562], [7.371, 4.934, 5.314], [9.78, 4.975, 8.408], [9.304, 0.844, 12.206], [6.162, 5.963, 5.803], [6.855, 2.518, 6.166], [9.676, 9.382, 6.71], [8.59, 4.231, 7.582], [10.389, 1.69, 6.13], [5.464, 8.103, 9.316], [3.717, 4.89, 7.635], [0.492, 8.458, 6.464], [5.644, 7.398, 12.037], [9.049, 5.437, 9.748], [5.415, 2.44, 9.544], [8.275, 6.52, 13.481], [3.53, 8.985, 24.63], [6.996, 4.085, 19.028], [10.4, 2.815, 21.173], [9.835, 3.685, 16.092], [1.78, 2.584, 24.199], [1.781, 7.833, 24.197], [0.616, 3.011, 17.569], [7.032, 6.544, 24.566], [1.47, 3.854, 19.588], [3.53, 5.169, 23.099], [5.281, 7.832, 24.198], [9.176, 8.334, 19.164], [6.984, 2.748, 20.612], [2.441, 6.127, 18.86], [7.061, 5.363, 20.859], [0.034, 10.419, 23.098], [5.49, 0.064, 19.082], [0.752, 1.38, 18.783], [0.028, 3.735, 24.623], [5.279, 9.299, 22.81], [1.538, 1.933, 20.683], [3.548, 1.759, 16.478], [5.258, 1.552, 20.426], [7.151, 9.588, 19.471], [5.79, 4.497, 15.047], [7.059, 0.282, 21.057], [0.031, 6.545, 24.566], [3.532, 1.295, 24.572], [1.781, 4.048, 22.808], [5.221, 6.638, 20.522], [0.078, 9.927, 19.118], [8.783, 9.303, 22.806], [1.783, 1.322, 22.618], [8.784, 6.574, 22.611], [8.78, 2.582, 24.192], [0.032, 8.986, 24.623], [8.789, 1.847, 20.497], [7.028, 3.733, 24.619], [5.277, 1.32, 22.612], [7.032, 1.293, 24.562], [8.564, 6.689, 20.354], [3.689, 4.201, 19.186], [5.28, 6.571, 22.614], [7.148, 4.213, 16.839], [5.279, 2.583, 24.193], [8.78, 4.052, 22.804], [8.786, 1.323, 22.61], [0.03, 5.168, 23.097], [1.783, 6.57, 22.614], [7.031, 10.417, 23.097], [0.128, 0.183, 20.97], [3.531, 3.736, 24.625], [7.074, 8.575, 17.583], [7.03, 5.168, 23.097], [3.531, 10.418, 23.103], [0.002, 6.043, 20.588], [5.261, 2.908, 18.814], [6.968, 7.924, 20.574], [3.478, 2.663, 20.555], [3.466, 0.147, 20.757], [1.784, 9.297, 22.806], [8.782, 7.835, 24.194], [2.64, 3.33, 17.525], [3.53, 6.544, 24.569], [0.031, 1.294, 24.569], [5.278, 4.05, 22.803], [3.287, 0.488, 18.017], [7.031, 8.984, 24.622], [8.233, 5.765, 18.564], [3.977, 4.892, 14.25], [4.108, 8.517, 17.431], [3.481, 0.73, 14.635], [5.502, 8.135, 16.432], [4.845, 3.132, 15.96], [3.509, 9.675, 19.213], [8.885, 3.154, 18.836], [9.402, 1.287, 15.226], [8.796, 5.072, 16.645], [0.994, 5.476, 19.265], [1.397, 1.814, 15.95], [5.512, 0.667, 16.089], [10.27, 9.476, 17.137], [5.575, 6.376, 15.989], [5.092, 0.204, 14.563], [8.892, 8.526, 17.024], [8.301, 9.222, 15.497], [0.354, 1.006, 14.691], [3.145, 3.083, 12.078], [4.366, 8.299, 19.932], [3.76, 5.301, 20.957], [0.333, 9.732, 14.594], [1.906, 9.077, 19.234], [3.503, 4.85, 12.616], [9.394, 7.032, 16.526], [5.316, 5.475, 18.876], [2.102, 5.554, 12.6], [8.678, 0.36, 19.052], [8.068, 5.504, 14.763], [4.729, 6.053, 11.961], [5.24, 8.957, 14.754]]}, "run_times": ["melt and quench of 2 cells with the learned potential PET-MAD, 64 runs (172 atoms): 3,737 to 7,446 s each on 4 vCPUs (AMD EPYC, Intel Xeon).", "r²SCAN relaxation, 128 runs (172 atoms): 113 to 1,363 s each on 16 vCPUs (AMD EPYC, Intel Xeon).", "HSE06 single point, 4 runs (172 atoms): 660 to 1,230 s each on 16 vCPUs (AMD EPYC, Intel Xeon)."]}